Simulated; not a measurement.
{"material": "amorphous Sn₅₂Ga₄₀Zn₈ oxide", "family": "amorphous oxide semiconductors", "design": {"base": "Sn", "second": "Ga", "second_percent": 40, "third": "Zn", "third_percent": 8, "fourth": null, "fourth_percent": 0}, "nominal_atomic_percent": {"Ga": 14.71, "O": 63.24, "Sn": 19.12, "Zn": 2.94}, "method": "The learned potential PET-MAD-S 1.6 cooled 6 melts of about 100 atoms (starting temperature 3300 to 4000 K) at 73 to 88 K/ps, with its pressure corrected to DFT's, to 45% of their starting temperature, and then to 300 K in a few ps. r²SCAN+rVV10 then relaxed each glass's atoms and volume at 0 K. Springs kept the hot anions from pairing. So fast a quench leaves more disorder than a real glass has, and the composition may really crystallise or unmix. VASP then calculated the cells in r²SCAN+rVV10 at one k-point, without spin. A cell counts as relaxed if no force is over 0.15 eV/Å. A learned potential proposes how the ions follow a strain or a field, and directions in which it slides are pinned. That can leave one cell's modulus a fifth too high. The moduli are Voigt's averages, an upper bound. Neighbours are counted within 1.32 times the cation's usual distance to its three nearest anions, and their means are over the cations. The mean bond length averages each kind of bond's median. The formation energy is from the elements' crystals and molecules, whose runs had their own cutoff and k-meshes, with no correction. The electrons' responses are plain r²SCAN's. ε∞ is from our DFT code, by perturbation theory on a 3×3×3 mesh, with the cells as VASP had relaxed them. The ions' part of κ is VASP's, with Born charges from a finite field at one k-point. The spectrum is VASP's, of independent electrons on a 3×3×3 mesh, with the empty bands raised by HSE06's shift. Tauc's line is fitted where α is 30,000 to 200,000 per cm, and no gap is given where it ends well below the cells' lowest transitions. The index is at 633 nm, from our DFT code's ε∞, with that spectrum's dispersion.", "check_against_measurements": {"summary": "Against measurements on dense films and bulk glasses of oxides and oxynitrides, this method's mean error, and its root-mean-square error in a change, were: density 1% low and 5% (45 cases); Young's modulus 18% low and 21% (29 cases); index 1% high and 3% (34 cases); dielectric constant κ 3% low and 37% (76 cases); Tauc gap 13% low and 23% (31 cases, and 1 with no value). Over amorphous materials of all sorts, they were 1% high and 2% for 50 bond lengths, and 1% high and 13% for 53 coordination numbers. No formation energy or thermal conductivity was compared. Those cases had ε∞ from VASP's finite field at one k-point, so the index and κ with our DFT code's ε∞ haven't been compared with measurements.", "properties": {"density": {"bar": "met", "least_change_taken_as_resolved": "12%"}, "Young's modulus": {"bar": "missed, with an error in a change of 21% (23% among films), against a bar of 11% and 64% for predicting no change", "least_change_taken_as_resolved": "26%"}, "refractive index": {"bar": "missed, with an error in a change of 4.1% among films, against a bar of 3.5% and 19% for predicting no change", "least_change_taken_as_resolved": "7%"}, "dielectric constant κ": {"bar": "missed, with an error in a change of 37% (45% among films), against a bar of 15% and 90% for predicting no change", "least_change_taken_as_resolved": "57%"}, "mean bond length": {"bar": "missed, with an error in a change of 2.7% among films, against a bar of 2% and 22% for predicting no change", "least_change_taken_as_resolved": "4%"}, "mean coordination number": {"bar": "missed, with an error in a change of 13% (15% among films), against a bar of 10% and 69% for predicting no change", "least_change_taken_as_resolved": "17%"}}}, "density_g_per_cm3": {"mean": 6.191, "standard_error": 0.041, "cells": 6}, "youngs_modulus_gpa": {"mean": 130.025, "standard_error": 7.167, "cells": 6}, "refractive_index": {"mean": 2.082, "standard_error": 0.009, "cells": 4}, "static_dielectric_constant": {"mean": 14.093, "standard_error": 0.2, "cells": 4}, "mean_coordination": {"mean": 5.368, "standard_error": 0.05, "cells": 6}, "mean_bond_length_angstrom": {"mean": 2.01, "standard_error": 0.004, "cells": 6}, "formation_energy_ev_per_atom": {"mean": -1.825, "standard_error": 0.006, "cells": 6}, "reuss_lower_bound_on_youngs_modulus_gpa": 112.528, "neighbours": {"Ga": {"O": {"number": 4.932, "median_distance_angstrom": 1.923}}, "O": {"Ga": {"number": 1.148, "median_distance_angstrom": 1.923}, "Sn": {"number": 1.759, "median_distance_angstrom": 2.068}, "Zn": {"number": 0.217, "median_distance_angstrom": 2.01}}, "Sn": {"O": {"number": 5.833, "median_distance_angstrom": 2.068}}, "Zn": {"O": {"number": 4.556, "median_distance_angstrom": 2.01}}}, "notes_on_the_results": {"remarks": ["HSE06's highest filled and lowest empty levels at Γ, which may be a defect's, lie 2.49, 2.38, 2.74, 1.97 eV apart in the cells. It puts the six levels on each side of the gap 1.17 eV further apart, on average, than r²SCAN does.", "No Tauc gap is given, since the fitted line ends below the cells' lowest transitions.", "The cells' own indices are 2.075, 2.087, 2.060, 2.104, and those cells' mean density is 6.161 g/cm³."]}, "run_times": ["r²SCAN response to a field in our DFT code, 4 runs (98 to 103 atoms): 26 to 42 s each on one H100."]}